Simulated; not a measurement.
{"formula": "Ac2NiSnO6", "space_group": "P2_1/c", "property": "relaxed structure and formation energy", "method": {"name": "r²SCAN+U (U = 2.4 eV on Ni)", "program": "dft", "known_error": "On oxides and halides with a U in our tests, it missed measured formation enthalpies by 0.03 eV per atom and volumes by 1% on average."}, "notes": ["A learned potential took the relaxation's first steps, and DFT finished it. No distortion of lower symmetry was looked for, except any that an order of spins or orbitals brings, so the crystal may be unstable against one.", "The values with spin–orbit coupling rest on a further run, with no atom moved and the spins started along c. All the others leave it out.", "The hull is built from a list of measured and predicted phases of these elements, in the same method. Most of those were relaxed by a learned potential and then loosely by DFT, which in a few left the potential's cell as it was.", "The energies of the metals with a U, and of O₂, F₂ and Cl₂, each have a shift that is fitted to measured formation enthalpies.", "A label such as O1 counts that element's sites, in the structure's order.", "Through its 6 O, Ni shares faces with 2 Ac, edges with 6 Ac, and corners with 6 Sn. Through its 9 O, Ac shares faces with 1 Ni and 1 Sn, edges with 3 Ni, 6 Ac and 3 Sn, and corners with 6 Ac. Through its 6 O, Sn shares faces with 2 Ac, edges with 6 Ac, and corners with 6 Ni.", "Our list of phases has no other structure of this formula, so none was compared.", "Actinium has no stable isotope, so this crystal is radioactive.", "Its gap is called direct or indirect in the zone of the magnetic cell, which is twice as large as the crystal's primitive cell and folds its bands.", "In our tests on oxides of divalent Mn or Ni, the gap in r²SCAN with a U was mostly too narrow, by up to 1.8 eV.", "r²SCAN+U can choose the wrong magnetic order, or give one to a crystal that really has none."], "structure": {"cell": {"a": 5.771, "b": 5.753, "c": 9.963, "beta": 125.31}, "sites": [["Ni", "2a", 0, 0, 0], ["Ac", "4e", 0.2434, 0.0255, 0.7494], ["Sn", "2d", 0.5, 0, 0.5], ["O", "4e", 0.1855, 0.2202, 0.4615], ["O", "4e", 0.2417, 0.7229, 0.461], ["O", "4e", 0.3237, 0.0131, 0.252]], "relaxed_in": "r²SCAN+U (U = 2.4 eV on Ni)", "before_relaxation": {"source": "a calculated one from the Alexandria database", "space_group": "P2_1/c", "cell": {"a": 5.799, "b": 5.829, "c": 10.036, "beta": 125.16}, "sites": [["Ni", "2a", 0, 0, 0], ["Ac", "4e", 0.2416, 0.0347, 0.7493], ["Sn", "2d", 0.5, 0, 0.5], ["O", "4e", 0.1748, 0.2137, 0.4584], ["O", "4e", 0.2445, 0.7163, 0.4574], ["O", "4e", 0.3295, 0.0189, 0.2515]]}}, "values": {"formation_energy_eV_per_atom": -2.78, "energy_above_hull_meV_per_atom": 0, "band_gap_eV": 3.52, "gap_is_direct": true, "least_direct_gap_eV": 3.52, "density_g_per_cm3": 8.95, "volume_Å3_per_atom": 13.5, "magnetic_order": "antiferromagnetic", "kind_of_order_is_decided_in_this_method": true, "net_moment_μB_per_formula_unit": 0.0, "formation_energy_with_spin_orbit_eV_per_atom": -2.773, "band_gap_with_spin_orbit_eV": 3.52, "dimensions_of_bonding": 3, "is_polar": false, "nearest_neighbours_Å": {"Sn–O": 2.06, "Ni–O": 2.09, "Ac–O": 2.52}, "neighbours": {"Ni": "6 O at 2.09 Å [NiO₆ octahedron]", "Ac": "9 O at 2.52 to 3.13 Å [3 more O at 3.27 to 3.36 Å]", "Sn": "6 O at 2.06 Å [SnO₆ octahedron]", "O1": "1 Sn at 2.06 Å, 1 Ni at 2.09 Å (Sn–O–Ni 158°) and 3 Ac (1 at 2.55, 1 at 2.75 and 1 at 2.91 Å)", "O2": "1 Sn at 2.06 Å, 1 Ni at 2.09 Å (Sn–O–Ni 158°) and 3 Ac (1 at 2.55, 1 at 2.75 and 1 at 2.92 Å)", "O3": "1 Sn at 2.06 Å, 1 Ni at 2.09 Å (Sn–O–Ni 157°) and 3 Ac (1 at 2.52, 1 at 2.69 and 1 at 3.13 Å)"}, "shortest_distances_of_other_pairs_Å": {"Ni–Ac": 3.4, "Ac–Sn": 3.41}, "lowest_mixture_of_other_formulas": [{"formula": "Ac2Sn2O7", "space_group": "Fd-3m", "share_of_atoms": 0.55, "formation_energy_eV_per_atom": -2.855, "structure_is_by_analogy": true}, {"formula": "Ac2NiO4", "space_group": "Cmce", "share_of_atoms": 0.35, "formation_energy_eV_per_atom": -3.008, "structure_is_by_analogy": true}, {"formula": "NiO", "space_group": "Fm-3m", "share_of_atoms": 0.1, "formation_energy_eV_per_atom": -1.234, "structure_is_from": "the Materials Project"}], "energy_above_that_mixture_meV_per_atom": -33}, "notes_on_the_results": {"notes": ["The formation energy is relative to Ni's fitted energy, fcc Ac, grey Sn and O₂'s fitted energy.", "The relaxed crystal is itself among the listed phases, one from Alexandria.", "Occupations of the d shells' natural orbitals, out of 1 for each spin, with U = 2.4 eV on Ni: Ni, majority 1.00 × 2, 0.99 × 3 and minority 0.99 × 3, 0.14 × 2."]}, "run_times": {"relaxation_and_ground_state": ["The learned potential PET-OMat, first guess at the structure, which DFT may not use (20 atoms): 13 s on 4 vCPUs (AMD EPYC).", "r²SCAN+U single point, 7 runs (20 atoms): from 19 s (24 k-points, light settings) to 1.7 min (36 k-points, spin-polarised) on 4 vCPUs (Intel Xeon), summing to 6.3 min.", "r²SCAN+U single point, 9 runs (spin-polarised): from 19 s (40 atoms, 12 k-points, light settings) to 3.5 min (40 atoms, 96 k-points) on 16 vCPUs (Intel Xeon), summing to 8.8 min.", "r²SCAN+U relaxation (20 atoms, 36 k-points, spin-polarised, 7 steps): 5.4 min on 16 vCPUs (Intel Xeon).", "r²SCAN+U single point with band energies, 3 runs (40 atoms, spin-polarised): from 2.6 min (18 k-points, bands at 10 k-points) to 15 min (96 k-points, bands at 78 k-points) on 16 vCPUs (Intel Xeon), summing to 25 min.", "r²SCAN+U+SOC single point with band energies (40 atoms, 18 k-points, bands at 10 k-points): 23 min on 16 vCPUs (Intel Xeon).", "Together these used 17 vCPU-hours."]}}